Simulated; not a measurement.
{"formula": "CsTbP4O12", "space_group": "P2_1", "property": "effective masses", "method": {"name": "r²SCAN without spin–orbit coupling or phonons, as the bare bands' conductivity masses, averaged over each edge's carriers at 300 K", "program": "Our DFT code and BoltzTraP2 26.3.1"}, "notes": ["A carrier's mass is the harmonic mean over directions.", "The distance to the next band is the least at one k-point, among the states within 0.1 eV of the edge.", "Real 4f levels, which are left out, can lie within the gap, and then take the place of a band edge.", "Values are capped at 50 mₑ. A heavier mass is only rough, and the interpolation's noise can make it far too light.", "Coordinates of k are in the reciprocal axes of the conventional cell.", "The remaining notes are on the crystal's structure and ground state.", "Tb is calculated as trivalent, with its 4f electrons held in the core, so their moment and levels are left out. Its PAW file is pslibrary's, regenerated with an added f projector that was set by agreement with VASP.", "Tb's filled 4f level can really lie above the anions' bands, and narrow the gap greatly.", "The gap in r²SCAN is usually too narrow, unless a real 4f level lies inside it."], "caution": "Some of these results are doubtful; see the notes after them.", "structure": {"cell": {"a": 7.035, "b": 9.087, "c": 8.718, "beta": 100.08}, "sites": [["Cs", "2a", 0.1712, -0.0048, 0.1777], ["Tb", "2a", 0.3006, 0.1597, 0.6971], ["P", "2a", 0.1423, 0.5268, 0.5396], ["P", "2a", 0.1876, 0.5861, 0.2232], ["P", "2a", 0.4177, 0.3875, 0.0667], ["P", "2a", 0.4429, 0.7689, 0.6225], ["O", "2a", 0.0176, 0.1344, 0.8186], ["O", "2a", 0.0461, 0.1041, 0.4966], ["O", "2a", 0.156, 0.3893, 0.6322], ["O", "2a", 0.2187, 0.4916, 0.381], ["O", "2a", 0.2188, 0.4625, 0.0987], ["O", "2a", 0.2931, 0.6393, 0.6346], ["O", "2a", 0.3465, 0.6959, 0.2364], ["O", "2a", 0.3473, 0.9143, 0.5919], ["O", "2a", 0.3691, 0.3142, 0.9143], ["O", "2a", 0.4173, 0.2158, 0.4742], ["O", "2a", 0.4205, 0.9955, 0.905], ["O", "2a", 0.4484, 0.2623, 0.1981]], "relaxed_in": "r²SCAN", "starting_structure": "a measured one from the Crystallography Open Database"}, "values": {"electron_mass_mₑ": 0.56, "electron_masses_by_direction_mₑ": {"at 3° from [101]": 0.55, "at 16° from [10−1]": 0.56, "along b": 0.57}, "electron_density_of_states_mass_mₑ": 0.55, "effective_density_of_conduction_states_at_300_K_per_cm3": 1e+19, "conduction_bottom_at": "Γ", "distance_to_the_next_conduction_band_eV": 0.92, "hole_mass_mₑ": 13, "hole_masses_by_direction_mₑ": {"along b": 6.2, "at 4° from a": 18, "at 4° from the normal to the ab plane": "over 50"}, "hole_density_of_states_mass_mₑ": 18, "effective_density_of_valence_states_at_300_K_per_cm3": 2e+21, "valence_top_at": "zone-boundary point k = (0.5, 0, 0)", "distance_to_the_next_valence_band_eV": 0.0}, "ground_state": {"method": "r²SCAN", "program": "our DFT code", "energy_above_hull_meV_per_atom": 0, "magnetic_order_without_4f_moments": "none"}, "notes_on_the_results": {"notes": ["Holes, whose edge lies at the zone-boundary point k = (0.5, 0, 0): 6.17 mₑ along b, 17.6 at 4° from a and 120 at 4° from the normal to the ab plane, with a harmonic mean of 13.2. Their density-of-states mass, with all bands and valleys, is 18.5 mₑ. At the edge's own wavevector, the next band lies 0.04 eV lower. Among the states within 0.1 eV of the edge, that vertical distance falls to zero."], "on_the_method": {"known_error": "We have no test on bands as narrow as its holes', whose masses depend strongly on the functional, and whose real carriers often hop as small polarons."}}, "run_times": {"this_property": ["Our DFT code, r²SCAN single point with band energies, 5 runs (36 atoms, 24 k-points): from 31 s (bands at 32 k-points) to 2.1 min (bands at 320 k-points) on 16 vCPUs (AMD EPYC), summing to 7.2 min.", "BoltzTraP2, band interpolation and Boltzmann transport (36 atoms, 7 bands, 476 irreducible k-points): 4 s on 4 vCPUs (AMD EPYC).", "Together these used 1.9 vCPU-hours."]}}